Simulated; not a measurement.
{"formula": "C5H7CdCl2N3O3", "space_group": "P-1", "property": "band gap", "method": {"name": "HSE06, without phonons or spin–orbit coupling, but for the values that name the coupling", "program": "dft", "known_error": "In our tests on 150 semiconductors to which it gave 1 to 4 eV, HSE06 missed the measured gap by 0.3 eV on average, and was up to about 1 eV too narrow in ionic ones."}, "notes": ["HSE06's band edges were sought on its k-mesh, at points where the ground state's bands lie at or near their edges, and where its own levels pointed to a narrower gap. So a place that symmetry doesn't fix is usually taken from those bands, and is only rough.", "Coordinates of k are in the reciprocal axes of the conventional cell."], "values": {"band_gap_eV": 3.23, "gap_type": "indirect, but nearly direct", "valence_top_at": "zone-boundary point k = (0, 0.5, −0.5)", "conduction_bottom_at": "near k = (0.29, 0.18, −0.03)", "least_direct_gap_eV": 3.25, "least_direct_gap_at": "zone-boundary point k = (0, 0.5, −0.5)", "band_gap_with_spin_orbit_eV": 3.23}, "structure": {"cell": {"a": 6.891, "b": 7.599, "c": 9.967, "alpha": 98.16, "beta": 98.75, "gamma": 110.4}, "sites": [["Cd", "2i", 0.2297, 0.0104, 0.4208], ["C", "2i", 0.1618, 0.9299, 0.1012], ["C", "2i", 0.3099, 0.5438, 0.7732], ["C", "2i", 0.3476, 0.1202, 0.1425], ["C", "2i", 0.4148, 0.6323, 0.6798], ["C", "2i", 0.4497, 0.2105, 0.0417], ["O", "2i", 0.0722, 0.8623, 0.1935], ["O", "2i", 0.1109, 0.8505, 0.9744], ["O", "2i", 0.2155, 0.4689, 0.1038], ["N", "2i", 0.3782, 0.6247, 0.9087], ["N", "2i", 0.3883, 0.1424, 0.9061], ["N", "2i", 0.4181, 0.2007, 0.2755], ["H", "2i", 0.0834, 0.3503, 0.0753], ["H", "2i", 0.1719, 0.4107, 0.7445], ["H", "2i", 0.2181, 0.5409, 0.1927], ["H", "2i", 0.2562, 0.0201, 0.873], ["H", "2i", 0.2975, 0.5599, 0.9829], ["H", "2i", 0.3631, 0.5734, 0.5695], ["H", "2i", 0.4621, 0.209, 0.8359], ["Cl", "2i", -0.0054, 0.2132, 0.4419], ["Cl", "2i", 0.45, 0.7816, 0.3768]], "relaxed_in": "r²SCAN+rVV10", "starting_structure": "a measured one from the Crystallography Open Database"}, "ground_state": {"method": "r²SCAN+rVV10", "program": "dft", "energy_above_hull_meV_per_atom": 142, "band_gap_eV": 2.44, "magnetic_order": "none"}, "notes_on_the_results": {"notes": ["Spin–orbit coupling doesn't change the gap in r²SCAN on this structure, and so is taken not to change HSE06's."]}, "run_times": {"this_property": ["HSE06 single point with band energies (42 atoms, 24 k-points, bands at 7 k-points): 37 s on 32 vCPUs (AMD EPYC).", "r²SCAN single point, 2 runs (42 atoms): 9 s (24 k-points) and 20 s (96 k-points) on 16 vCPUs (AMD EPYC).", "r²SCAN single point with band energies, 3 runs (42 atoms, 24 k-points): from 17 s (bands at 45 k-points) to 22 s (bands at 108 k-points) on 16 vCPUs (AMD EPYC), summing to 58 s.", "r²SCAN+SOC single point with band energies (42 atoms, 24 k-points, with a search for the band edges over many further k-points): 53 s on 16 vCPUs (AMD EPYC).", "Together these used 57 vCPU-minutes.", "Of these, the runs added for a study of the band edges with spin–orbit coupling (methods run: r²SCAN, r²SCAN+SOC) used 37 vCPU-minutes.", "A calculation may also rest on runs that weren't added for it."]}}